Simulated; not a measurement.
{"formula": "CoTiO3", "space_group": "R-3", "property": "altermagnetism and spin splitting", "method": {"name": "r²SCAN+U (U = 2.3 eV on Co and 1.4 eV on Ti)", "program": "dft", "known_error": "Its classing of a given order agreed with a second analysis for all 137 antiferromagnets in our tests, so it is as sure as the calculated order and structure."}, "notes": ["The remaining notes are on the crystal's structure and ground state.", "In our tests on oxides, the gap in r²SCAN with a U missed measured ones by 0.5 eV on average, and was about as often too wide as too narrow.", "r²SCAN+U can choose the wrong magnetic order, or give one to a crystal that really has none."], "structure": {"cell": {"a": 5.08, "c": 13.897}, "sites": [["Co", "6c", 0, 0, 0.1432], ["Ti", "6c", 0, 0, 0.3546], ["O", "18f", 0.0183, 0.3719, 0.9208]], "relaxed_in": "r²SCAN+U (U = 2.3 eV on Co and 1.4 eV on Ti)", "starting_structure": "a measured one from the Crystallography Open Database"}, "values": {"is_altermagnet": false, "largest_spin_moment_within_a_sphere_μB": 2.59}, "measured": ["Measured: ordered moment 3.08 μB (for Co, at 1.5 K, by neutron diffraction, on a powder).", "Measured: ordered moment 3.08 μB (ilmenite, for Co, 1.5 K, neutron powder diffraction)."], "ground_state": {"method": "r²SCAN+U", "program": "dft", "energy_above_hull_meV_per_atom": 0, "magnetic_order": "antiferromagnetic"}, "notes_on_the_results": {"notes": ["In the calculated order, spins are parallel out to 3.00 Å, and opposed in all of the Co–Co pairs at 3.98 Å and in none at 5.08 Å. The real crystal's pattern can be another.", "It isn't an altermagnet, since a translation takes one spin's atoms to the other's, which makes the two spins' bands the same at every k-point. None of the orders that were searched is one."]}}